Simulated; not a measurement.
{"material": "amorphous Fe₅₆B₂₇Ge₁₁C₆", "nominal_atomic_percent": {"B": 27.0, "C": 6.0, "Fe": 56.0, "Ge": 11.0}, "how_its_cells_were_made": "The learned potential PET-OMat-S 1.0 cooled 4 melts of about 100 atoms (starting temperature 2300 to 2500 K) at 64 to 69 K/ps, with its pressure corrected to DFT's, to 45% of their starting temperature, and then to 300 K in a few ps. VASP, in r²SCAN at one k-point, with collinear spin from a ferromagnetic start, then relaxed each glass's atoms and volume at 0 K. So fast a quench leaves more disorder than a real glass has, and the composition may really crystallise or unmix.", "cell": "Number 1 of 4. One cell's values scatter about the glass's.", "atoms_in_the_cell": {"B": 26, "C": 6, "Fe": 55, "Ge": 11}, "structure": {"method": "A learned potential's quench, relaxed in r²SCAN by VASP.", "cubic_cell_side_angstrom": 9.986, "positions_angstrom": {"B": [[2.93, 3.16, 4.23], [5.85, 9.58, 1.39], [5.05, 1.13, 5.91], [0.07, 2.69, 4.04], [2.07, 8.24, 4.51], [9.6, 5.43, 2.82], [2.75, 7.02, 0.32], [4.29, 4.12, 9.17], [1.32, 6.94, 9.37], [8.08, 8.82, 8.74], [8.35, 2.83, 3.98], [0.67, 2.86, 7.54], [6.17, 0.23, 6.9], [6.45, 6.11, 3.14], [2.46, 8.97, 6.15], [5.81, 7.57, 3.81], [7.03, 1.59, 9.41], [4.74, 8.29, 8.58], [0.94, 1.23, 4.61], [3.1, 2.3, 5.78], [5.66, 4.34, 3.44], [2.36, 6.43, 4.46], [1.16, 5.33, 5.41], [1.38, 4.47, 7.15], [9.74, 6.35, 5.78], [1.65, 3.8, 1.5]], "C": [[4.4, 2.49, 6.65], [0.7, 7.76, 8.19], [4.03, 6.94, 1.35], [5.1, 4.7, 4.88], [4.75, 3.49, 0.55], [9.92, 1.46, 7.65]], "Fe": [[1.47, 8.83, 0.61], [2.81, 3.03, 7.78], [2.66, 5.39, 8.61], [5.14, 4.2, 7.2], [4.07, 3.19, 2.46], [1.66, 2.22, 2.88], [9.65, 3.43, 2.07], [9.16, 7.97, 7.07], [0.54, 9.32, 5.39], [2.93, 2.7, 0.22], [0.81, 5.9, 1.13], [4.29, 8.8, 2.96], [7.15, 9.23, 2.98], [2.62, 8.26, 8.35], [6.15, 9.66, 9.15], [5.38, 0.96, 3.19], [5.32, 1.53, 0.74], [5.88, 7.52, 1.66], [9.96, 5.76, 8.17], [3.28, 4.94, 5.63], [9.35, 7.65, 9.83], [7.0, 1.43, 4.93], [8.03, 6.83, 4.42], [5.72, 9.21, 5.08], [9.36, 4.59, 4.65], [9.2, 2.01, 5.89], [6.51, 8.06, 7.29], [8.17, 6.66, 1.9], [6.42, 3.58, 9.44], [1.33, 3.24, 5.52], [8.1, 0.09, 0.56], [0.91, 3.89, 9.46], [3.19, 5.05, 1.04], [4.78, 6.5, 9.51], [0.41, 7.01, 3.9], [3.91, 7.71, 5.09], [8.0, 0.56, 7.64], [1.64, 0.99, 6.69], [4.23, 5.97, 3.31], [7.03, 4.03, 5.14], [2.39, 7.32, 2.46], [8.92, 2.44, 9.06], [4.2, 9.55, 7.09], [3.2, 0.39, 4.73], [1.41, 9.67, 3.09], [1.59, 7.1, 6.42], [4.04, 8.87, 0.43], [5.85, 6.32, 5.48], [4.84, 2.8, 4.77], [9.14, 0.87, 3.39], [7.68, 4.52, 2.77], [5.22, 1.68, 8.18], [1.72, 4.73, 3.35], [5.71, 5.01, 1.44], [0.2, 9.72, 8.53]], "Ge": [[4.21, 6.64, 7.2], [7.84, 5.8, 6.77], [7.33, 2.08, 2.14], [9.48, 8.62, 2.2], [3.24, 0.75, 1.9], [8.17, 9.34, 5.3], [8.54, 4.68, 0.19], [0.54, 1.37, 0.76], [7.33, 2.99, 7.26], [2.77, 0.66, 8.92], [7.1, 6.87, 9.55]]}}, "density": {"method": "The volume that VASP's r²SCAN gave after the learned potential's quench.", "known_error": "Against 31 measured amorphous metals it was 3% high on average, and its root-mean-square error in a change was 9%.", "g_per_cm3": 7.04}}